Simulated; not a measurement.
{"formula": "La3Mg3Ir2Pd", "space_group": "P-62m", "property": "relaxed structure and formation energy", "method": {"name": "r²SCAN", "program": "our DFT code", "known_error": "On alloys and other crystals with few anions or none in our tests, it missed measured formation enthalpies by 0.05 eV per atom and volumes by 1.5% on average. Its competing phases and elements may have used one too. Put on one zero, their energies agreed within 0.13 meV per atom in nine of ten, but about one magnetic run in fifty ended in another state."}, "notes": ["A learned potential took the relaxation's first steps, and DFT finished it. No distortion of lower symmetry was looked for, except any that an order of spins or orbitals brings, so the crystal may be unstable against one.", "The values with spin–orbit coupling rest on a further run, with no atom moved. All the others leave it out. In our tests on six compounds, our DFT code and VASP differed by 0.01 eV per atom on average in the coupling's effect on the formation energy.", "The hull is built from a list of measured and predicted phases of these elements, in the same method. Most of those were relaxed by a learned potential and then loosely by DFT, which in a few left the potential's cell as it was.", "In our tests the cohesive energies of 22 transition metals missed by 0.4 eV per atom on average, and a compound carries its elements' errors in proportion.", "The states at the Fermi level are averaged over about 0.1 eV.", "Our list of phases has no other structure of this formula, so none was compared."], "values": {"formation_energy_eV_per_atom": -0.666, "energy_above_hull_meV_per_atom": 0, "cohesive_energy_eV_per_atom": 4.59, "band_gap_eV": 0.0, "states_at_fermi_level_per_eV_per_atom": 0.59, "unenhanced_sommerfeld_coefficient_mJ_per_K2_per_mol_of_atoms": 1.39, "density_g_per_cm3": 7.91, "volume_Å3_per_atom": 22.88, "magnetic_order": "none", "formation_energy_with_spin_orbit_eV_per_atom": -0.651, "band_gap_with_spin_orbit_eV": 0.0, "states_at_fermi_level_with_spin_orbit_per_eV_per_atom": 0.58, "dimensions_of_bonding": 3, "is_polar": false, "nearest_neighbours_Å": {"Mg–Pd": 2.74, "Mg–Ir": 2.96, "La–Ir": 3.07}, "neighbours": {"La": "4 Ir at 3.07 Å, 1 Pd at 3.22 Å, 6 Mg (2 at 3.29 and 4 at 3.47 Å) and 4 La at 3.92 Å", "Mg": "2 Pd at 2.74 Å, 2 Ir at 2.96 Å, 2 Mg at 3.13 Å and 6 La (2 at 3.29 and 4 at 3.47 Å)", "Ir": "3 Mg at 2.96 Å and 6 La at 3.07 Å", "Pd": "6 Mg at 2.74 Å and 3 La at 3.22 Å"}, "lowest_mixture_of_other_formulas": [{"formula": "LaMgIr", "space_group": "Pnma", "share_of_atoms": 0.667, "formation_energy_eV_per_atom": -0.655, "structure_is_from": "Alexandria"}, {"formula": "LaMgPd", "space_group": "P-62m", "share_of_atoms": 0.333, "formation_energy_eV_per_atom": -0.659, "structure_is_from": "the Materials Project"}], "energy_above_that_mixture_meV_per_atom": -10}, "structure": {"cell": {"a": 7.586, "c": 4.131}, "sites": [["La", "3f", 0.424, 0, 0], ["Mg", "3g", 0.762, 0, 0.5], ["Ir", "2d", "1/3", "2/3", 0.5], ["Pd", "1a", 0, 0, 0]], "relaxed_in": "r²SCAN", "before_relaxation": {"source": "a calculated one from the Open Quantum Materials Database", "space_group": "P-62m", "cell": {"a": 7.59, "c": 4.148}, "sites": [["La", "3f", 0.4213, 0, 0], ["Mg", "3g", 0.76, 0, 0.5], ["Ir", "2d", "1/3", "2/3", 0.5], ["Pd", "1a", 0, 0, 0]]}}, "notes_on_the_results": {"notes": ["The formation energy is relative to double hcp La, hcp Mg, fcc Ir and fcc Pd (ferromagnetic in r²SCAN, unlike the real metal; the moments lower that metal by about 10 meV per Pd atom).", "The relaxed crystal is itself among the listed phases, one from OQMD.", "No lower state came from starting with parallel or opposed spins."]}, "run_times": {"relaxation_and_ground_state": ["The learned potential PET-MAD, first guess at the structure, which DFT may not use (9 atoms): 10 s on 4 vCPUs (Intel Xeon).", "Our DFT code, r²SCAN single point, 10 runs (9 atoms): from 11 s (225 k-points, light settings) to 32 s (225 k-points, spin-polarised, light settings) on 4 vCPUs (AMD EPYC), summing to 3.5 min.", "Our DFT code, r²SCAN single point, 4 runs (18 atoms, spin-polarised, light settings): from 20 s (5×5×5 k-mesh) to 44 s (162 k-points) on 16 vCPUs (AMD EPYC), summing to 2.3 min.", "Our DFT code, r²SCAN relaxation (9 atoms, 225 k-points, 5 steps): 33 s on 4 vCPUs (AMD EPYC).", "Our DFT code, r²SCAN relaxation (9 atoms, 588 k-points, 4 steps): 14 s on 16 vCPUs (AMD EPYC).", "Our DFT code, r²SCAN single point with band energies (9 atoms, 270 k-points, bands at 120 k-points): 17 s on 16 vCPUs (AMD EPYC).", "Our DFT code, r²SCAN single point with density of states (9 atoms, 112 k-points, 896-point k-mesh for the density of states): 23 s on 4 vCPUs (AMD EPYC).", "Our DFT code, r²SCAN+SOC single point with density of states (9 atoms, 112 k-points, 896-point k-mesh for the density of states): 32 s on 16 vCPUs (AMD EPYC).", "Together these used 72 vCPU-minutes."]}}